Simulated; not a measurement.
{"formula": "CrPt5Sb", "space_group": "P4/mmm", "property": "magnetocrystalline anisotropy and orbital moments", "method": {"name": "r²SCAN with spin–orbit coupling, in the projected form, by second variation, summed by tetrahedra", "program": "dft", "known_error": "On 20 ferromagnetic metals in our tests, given their measured structures and orders, it had the measured easy direction for 16 and the anisotropy constant within a factor of two for 10, but another order can reverse its sign. r²SCAN has no unique form for spins that can tilt. On 60 random magnets with small cells, in the DFT code but with smearing, older PAW data and coarser k-meshes, the spin–orbit part in its multicollinear form, which we trust less, differed from the projected form's by a median of 21%, and had the other sign for 6. In the projected form, second variation came within 10% of self-consistent runs for 56 of the 58 of those that had both."}, "notes": ["The anisotropy field is 2K/M, the magnetic hardness is √(K/μ₀M²), and the bound on the energy product is for a coercivity as large as that field.", "With so heavy an element, second variation can be a third off a self-consistent result.", "The anisotropy is for 0 K, and includes the dipolar energy. We haven't tested the orbital moments against measurements.", "An element's sites are numbered as they come in the structure.", "The remaining notes are on the crystal's structure and ground state.", "r²SCAN can give a metal moments that are too large, or that the real one lacks, and can choose the wrong order."], "structure": {"cell": {"a": 3.921, "c": 7.638}, "sites": [["Cr", "1a", 0, 0, 0], ["Pt", "1c", 0.5, 0.5, 0], ["Pt", "4i", 0, 0.5, 0.2569], ["Sb", "1d", 0.5, 0.5, 0.5]], "relaxed_in": "r²SCAN", "starting_structure": "a calculated one from the Alexandria database"}, "values": {"anisotropy_constant_MJ_per_m3": 13.3, "anisotropy_energy_meV_per_magnetic_atom": 9.8, "easy_axis": "c", "direction_is_clear_of_the_k_point_error": true, "anisotropy_field_T": 100, "magnetic_hardness_parameter": 12.24, "bound_on_the_energy_product_kJ_per_m3": 22, "spin_magnetisation_T": 0.33, "orbital_moments_μB": {"spins along c": {"Cr": 0.146, "Pt1": -0.072, "Sb": -0.003}, "spins along a": {"Cr": 0.11, "Pt1": -0.041, "Sb": 0.001}}}, "ground_state": {"method": "r²SCAN", "program": "dft", "energy_above_hull_meV_per_atom": 0, "magnetic_order": "ferromagnetic"}, "notes_on_the_results": {"notes": ["Spin–orbit coupling is added to the collinear state by second variation. In r²SCAN the spin moments within atomic spheres are Cr 3.24, Pt1 0.04 μB.", "The easy axis is c. Spins at right angles to it, along a, cost 9.78 meV per magnetic atom more, so K = 13.35 MJ/m³, to within about 0.34 from the k-points and how they are summed.", "In meV per magnetic atom, the energy along a less that along c is made of +9.32 from spin–orbit coupling in second variation with smearing, +0.50 from removing the smearing and −0.04 from the dipolar fields between the atoms (without a sample's shape). Half the change in each element's spin–orbit energy is Cr −0.35, Pt +8.70, Sb −0.32. That splits what two elements cause together equally between them, and would add up to the first part if second order were exact.", "Orbital moments are means over a site's atoms, projected on orthogonalised (Löwdin) atomic orbitals, in second variation, and positive where parallel to the atom's spin.", "The dipolar part is summed over the spin density of the run without spin–orbit coupling. It leaves out each atom's field on itself, taking an atom to be all the points that lie nearest to it.", "In its projected form, r²SCAN sees the spin density only along the direction that is being tested, so a tilt of the spins away from that direction has no exchange field.", "The finest k-mesh has 3,456 points. The directions' energies are summed on it by tetrahedra, which have no smearing but converge more slowly with the k-mesh. The density, the spin and orbital moments and the elements' shares have a Gaussian smearing of 0.1 eV. The PAW data and the cutoff, of 627 eV, are the defaults of the DFT code."]}, "run_times": {"this_property": ["r²SCAN single point (7 atoms, 432 k-points, spin-polarised): 35 s on 4 vCPUs (Intel Xeon).", "NumPy and SciPy, dipolar sum over the spin density: 6 s on 4 vCPUs (Intel Xeon).", "r²SCAN single point with force-theorem magnetic anisotropy, continued from the converged state (7 atoms, 432 k-points, 3,456-point k-mesh for the non-self-consistent bands, spin-polarised): 4.0 min on 4 vCPUs (Intel Xeon).", "Together these used 19 vCPU-minutes."]}}